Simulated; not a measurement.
{"formula": "PdSe2", "space_group": "Pbca", "property": "a calculation that gave no result", "of": {"calculation": "a search for hops in a learned potential", "settings": {"ion": "Se", "by": "interstitial"}}, "method": {"name": "a search for hops in a learned potential, for the crystal as relaxed in r²SCAN+rVV10", "program": "UPET 0.3.1, and the DFT code"}, "notes": ["The remaining notes are on the crystal's structure and ground state.", "A real form can lie above another if it is made at high pressure or temperature. DFT can also misrank two forms, as r²SCAN puts rutile above anatase, and hcp Co above bcc."], "caution": "Some of these results are doubtful; see the notes after them.", "structure": {"cell": {"a": 5.772, "b": 5.899, "c": 7.706}, "sites": [["Pd", "4a", 0, 0, 0], ["Se", "8c", 0.1116, 0.1186, 0.4063]], "relaxed_in": "r²SCAN+rVV10", "starting_structure": "a measured one from the Crystallography Open Database"}, "ground_state": {"method": "r²SCAN+rVV10", "program": "dft", "energy_above_hull_meV_per_atom": 9, "magnetic_order": "none"}, "notes_on_the_results": {"notes": ["No barrier is given for interstitial Se, since the search in the learned potential failed to reach the saddle of a hop that may decide the barrier, and a second search, in PET-OMat, gave no sound path either. So DFT had no sound path to calculate. The search ran in the learned potential PET-MAD, in a supercell of 48 atoms that repeats every 11.3 Å, with the crystal's lattice held. The interstitial and its saddles were then relaxed again in a cell of 288 atoms (19.4 Å), whose energies are given. The interstitial can rest in several forms. Form A is a pair of Se atoms 2.34 Å apart that share one Se site. Form B, which is 0.05 eV higher, is a pair of Se atoms 2.34 Å apart that share one Se site. Form C, which is 0.01 eV lower, is at (0.16, 0.43, 0.13), with 1 Pd at 2.54 Å and 2 Se at 2.34 to 2.42 Å. Form D, which is 0.37 eV higher, is spread out, with 3 Se atoms off their sites in place of 2, whose sites span 2.39 Å. Energies are counted from the interstitial's lowest form. The interstitial's lowest hops are one from form C to form A, in which 2 atoms move together, by 1.50 and 0.96 Å, with its saddle at 0.13 eV; one from form C to form B, in which 2 atoms move together, by 1.60 and 0.91 Å, at 0.23 eV (0.52 in the smaller cell); one from form A to form B, in which 3 atoms move together, by 2.40, 0.93 and 0.91 Å, at 0.24 eV; one from form A to form A, in which 3 atoms move together, by 2.89, 0.93 and 0.93 Å, at 0.24 eV; one from form A to form B, in which 3 atoms move together, by 1.94, 0.93 and 0.91 Å, at 0.24 eV. Of 40 candidate hops, 14 were followed to a saddle, and 6 of those proved to be several hops in a row. As the potential relaxes them, without DFT, the hops that it followed to a saddle cross the crystal in the ac plane at 0.24 eV, which fails a check and may be far off. That figure doesn't count as a value. Halfway along, and roughly relaxed by the potential in the smaller cell, one hop whose saddle wasn't reached lies at 0.13 eV. The search broke down there, so that is no result. Its band had its highest image at 1.79 eV when given up, which is no result either. The search was then repeated with PET-OMat as the potential. As the potential relaxes them, without DFT, the hops that it followed to a saddle cross the crystal along b at 0.18 eV, which is at best an upper limit. That figure doesn't count as a value. Halfway along, and roughly relaxed by the potential in the smaller cell, 3 hops whose saddles weren't reached lie at 0.07 eV, 0.15 eV and 0.20 eV. The search broke down there, so that is no result. Every barrier, place, length and energy here, but the perfect crystal's, comes from structures that the learned potential relaxed and DFT didn't. Fixed settings of the search for hops, unless a run says otherwise: BFGS relaxes the defect's forms to 0.015 eV/Å or for 150 steps, whichever comes first. A band starts with 5 to 9 images between its ends, and has springs of 1 eV/Å² and the improved tangent. FIRE moves it to 0.3 eV/Å or for 25 steps, and then, with its top image climbing and looser limits for the others, to 0.04 eV/Å or for 80 steps. A band that passes a resting place is split there. A top image that hasn't settled is then moved on its own, by BFGS. A hop is given up if its ends relax to other places, if over 0.12 eV/Å is left on its top image, or if an atom jumps over 2.2 Å between images. In a larger cell BFGS relaxes each form and saddle to 0.01 eV/Å or for 110 steps, with a saddle kept from moving along its band. Any band still running 120 minutes into the search is stopped, and so is any relaxation at 180 minutes. Within one search, any second potential only recalculates the energies, with no atom moved, and its figures aren't given here.", "In hindsight, the atoms don't move in step in the hop whose moves are 1.94, 0.93 and 0.91 Å, though they're said to move together. At the top of its path, at least one of them has under a third of the fastest one's pace, for the length of its move.", "The remaining notes are on the crystal's structure and ground state.", "The crystal lies 9 meV per atom above another structure of this formula, one built by analogy with a form of PtSe₂, in space group P-3m1.", "The ground state's bands, in r²SCAN+rVV10, touch or overlap only slightly, and that functional can close a real gap."]}, "run_times": {"this_calculation": ["The learned potential PET-MAD, relaxations and nudged elastic bands for an interstitial's hops (49 atoms, at least 14 paths, minima and saddles relaxed again with 289 atoms): 22 min on 16 vCPUs (Intel Xeon).", "The learned potential PET-OMat, relaxations and nudged elastic bands for an interstitial's hops (49 atoms, at least 15 paths, minima and saddles relaxed again with 289 atoms): 34 min on 16 vCPUs (Intel Xeon).", "Together these used 15 vCPU-hours."]}}